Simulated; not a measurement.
{"molecule": "W(vinyl)F5", "what": "The cross section and rate for the ionisation of pentafluoro(vinyl)tungsten by electrons, with its polarisability, in the gas", "formula": "C2H3F5W", "ligands": {"vinyl": "vinyl"}, "about": "Each species is calculated as one molecule in vacuum, in its lowest form found. Molecules are chosen to fill series, and some have never been made.", "series": ["The ions of WF5X, in the gas"], "method": {"structure": "The lowest form found of the neutral, a singlet, from starts that the learned potential OrbMol-v2 proposed. It was relaxed in ωB97X-D3(BJ), in PySCF.", "cross_section": "The binary-encounter-Bethe (BEB) model of Kim and Rudd (Phys. Rev. A 50, 3954), a formula with no fitted constant, on the binding and kinetic energies of Hartree–Fock orbitals from PySCF 2.15.1. Those are in def2-TZVP. The level with the largest share (97%) of the orbital that ωB97X-D3(BJ)'s ion lacks is moved to ωB97M-V's vertical ionisation energy, as is any that lies above that, and the others keep Hartree–Fock's energies, which are often too deep. The rates depend strongly on those levels, so they're rougher than the peak. It's the total over all the ions that a collision gives, but leaves out excitation followed by autoionisation. Orbitals of like energies are listed together. Atoms beyond Ne have that basis uncontracted, and SBKJC core potentials, after Huo and Kim (Chem. Phys. Lett. 319, 576). Ionisation from those cores is left out.", "on_G₀W₀'s_levels": "The same sum, on ωB97X-D3(BJ)'s orbitals in that basis, with their binding energies from PySCF's G₀W₀ (density-fitted, by analytic continuation), and with no level moved. Each estimates a band of the photoelectron spectrum, without spin–orbit coupling, though beyond about 20 eV a real band often breaks up into satellites. Levels that DFT puts deeper than 40 eV only keep DFT's energies, and are marked so. A level's make-up is Löwdin's, in the free atoms' orbitals.", "dipole_and_polarisability": "ωB97M-V without its VV10 term, in PySCF, with all electrons in x2c-TZVPPall and diffuse functions. The polarisability is the electronic part alone, from the dipole in small static fields."}, "checks_against_measurements": ["On 1 measured peak cross section of a transition metal's compound, BEB on Hartree–Fock's levels is off by 0.30 Å² (2.0%), but that is too few to judge. BEB on G₀W₀'s levels is off by 9.7%.", "The rates, and the cross sections away from the peak, aren't checked.", "On 23 measured first photoelectron bands of transition metals' compounds (mostly closed shells), G₀W₀ is off by a mean of 0.25 eV (2.6%) and at most 0.7 eV, which passes the limit of 5% that was set beforehand. Their deeper levels aren't checked.", "On 16 measured polarisabilities (of hydrides, halides, three metallocenes and OsO4), ωB97M-V is off by a mean of 0.31 Å³ (3.6%), which passes the limit of 6% that was set beforehand, as do its trends. It had no case like this one, so this counts as unchecked."], "vertical_ionisation_energy_eV": {"ωB97M-V": 10.97, "PBE0-D3(BJ)": 10.95, "r²SCAN-D4": 10.82, "B2GP-PLYP-D3(BJ)": 11.03}, "Hartree–Fock_orbitals_[binding_eV,kinetic_eV,electrons]": [[11.6, 30.1, 2, "moved to the ionisation energy"], [13.2, 42.9, 2], [16.4, 44.8, 2], [17.3, 71.5, 2], [17.6, 88.0, 4], [18.1, 61.5, 2], [18.3, 86.1, 6], [19.0, 79.0, 6], [20.0, 71.5, 4], [20.3, 65.9, 2], [21.2, 73.7, 4], [21.9, 77.6, 2], [22.6, 37.5, 2], [29.3, 41.5, 2], [43.0, 107.9, 6], [44.3, 103.6, 4], [60.8, 50.8, 6], [101.4, 37.2, 2], [306.8, 435.9, 4], [716.4, 1013.4, 10]], "BEB_cross_section_Å²": {"12 eV": 0.113, "15 eV": 0.545, "20 eV": 1.69, "30 eV": 5.38, "50 eV": 9.46, "70 eV": 11.1, "100 eV": 11.9, "200 eV": 10.8, "500 eV": 7.04, "1000 eV": 4.47}, "its_peak": {"eV": 108, "Å²": 11.9}, "BEB_rate_coefficient_for_Maxwellian_electrons_m³_per_s": {"kT = 2 eV": {"value": 8.2e-17, "with_the_methods'_highest_and_lowest_ionisation_energies": [7.9e-17, 8.8e-17]}, "kT = 3 eV": {"value": 8.4e-16, "with_the_methods'_highest_and_lowest_ionisation_energies": [8.2e-16, 8.8e-16]}, "kT = 5 eV": {"value": 7.3e-15, "with_the_methods'_highest_and_lowest_ionisation_energies": [7.2e-15, 7.5e-15]}, "kT = 10 eV": {"value": 5.2e-14, "with_the_methods'_highest_and_lowest_ionisation_energies": [5.2e-14, 5.3e-14]}}, "on_G₀W₀'s_levels": {"G₀W₀_levels_[binding_eV,kinetic_eV,electrons,make-up]": [[11.2, 35.1, 2, "84% C 2p"], [11.9, 45.2, 2, "51% C 2p"], [14.6, 66.0, 2, "55% F 2p, 28% C 2p"], [14.8, 89.3, 4, "94% F 2p"], [15.0, 75.3, 2, "73% F 2p"], [15.6, 87.5, 6, "97% F 2p"], [15.8, 67.2, 2, "62% F 2p, 24% C 2p"], [16.3, 80.4, 4, "90% F 2p"], [16.5, 67.8, 2, "73% F 2p"], [17.3, 67.5, 4, "68% F 2p"], [17.6, 58.4, 2, "55% F 2p, 20% W 5d"], [18.2, 72.2, 4, "75% F 2p"], [18.8, 78.5, 2, "74% F 2p"], [19.9, 37.2, 2, "31% C 2s, 28% C 2p"], [25.1, 42.2, 2, "66% C 2s"], [36.5, 109.5, 6, "94% F 2s"], [37.5, 104.3, 4, "84% F 2s"], [54.3, 50.4, 6, "96% W 5p", "DFT's"], [90.1, 37.5, 2, "97% W 5s", "DFT's"], [280.5, 435.4, 4, "99% C 1s", "DFT's"], [674.7, 1012.9, 10, "100% F 1s", "DFT's"]], "BEB_cross_section_Å²": {"12 eV": 0.0887, "15 eV": 0.624, "20 eV": 2.91, "30 eV": 7.52, "50 eV": 12.2, "70 eV": 14.0, "100 eV": 14.6, "200 eV": 13.0, "500 eV": 8.35, "1000 eV": 5.26}, "its_peak": {"eV": 102, "Å²": 14.6}, "BEB_rate_coefficient_for_Maxwellian_electrons_m³_per_s": {"kT = 2 eV": 1.1e-16, "kT = 3 eV": 1.2e-15, "kT = 5 eV": 1.1e-14, "kT = 10 eV": 7.2e-14}, "agreement": "Its first level, at 11.17 eV, is 2% above ωB97M-V's vertical ionisation energy without its spin–orbit shift. Its peak is 23% above that on Hartree–Fock's levels, and its rate at kT = 3 eV is 44% above theirs."}, "in_ωB97M-V": {"dipole_moment_D": 2.67, "mean_polarisability_Å³": 11.0}, "atoms_in_ωB97X-D3(BJ)_Å": "W 0.000 0.000 0.000; C 0.490 1.742 2.499; C -0.353 1.377 1.538; H 1.514 1.387 2.523; H 0.182 2.409 3.301; H -1.366 1.782 1.534; F -0.163 1.456 -1.124; F -1.811 -0.231 -0.235; F 1.740 0.179 0.608; F 0.835 -0.785 -1.479; F -0.125 -1.560 0.964", "run_times": ["ωB97X-D3(BJ) relaxations of a neutral species, with its vibrations, and its single points in four functionals and with spin–orbit coupling, and its ions at that structure, its Hartree–Fock orbitals and its dipole in small fields, in PySCF (11 atoms): 1,321 s on 8 vCPUs (Intel Xeon).", "ωB97X-D3(BJ) single points of a neutral and its cation, with the neutral's Hartree–Fock orbitals and G0W0 levels, in PySCF (11 atoms): 130 s on 8 vCPUs (Intel Xeon)."]}